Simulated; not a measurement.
{"formula": "Ca2OSe", "space_group": "P4/nmm", "property": "refractive index and optical absorption", "method": {"name": "r²SCAN by independent particles, moved to HSE06's gap, without excitons, local fields, phonons or spin–orbit coupling", "program": "dft", "known_error": "In our tests on 54 crystals with direct gaps over 1.2 eV, it missed the refractive index measured below the gap by 3% on average, while Abbe numbers were about a quarter too high, and absorption near the edge was often only half the measured."}, "notes": ["The onsets share the error of HSE06's gap. In our tests on 150 semiconductors to which it gave 1 to 4 eV, HSE06 missed the measured gap by 0.3 eV on average, and was up to about 1 eV too narrow in ionic ones.", "The remaining notes are on the crystal's structure and ground state.", "The gap in r²SCAN is typically 20 to 30% too narrow, by our tests."], "caution": "Some of these results are doubtful; see the notes after them.", "values": {"refractive_index_at_long_wavelengths": 2.1, "electronic_permittivity": 4.4, "refractive_index_at_589_nm": 2.18, "refractive_index_at_589_nm_by_polarisation": {"across c": 2.2, "along c": 2.13}, "birefringence_at_long_wavelengths": 0.054, "birefringence_at_589_nm": 0.069, "abbe_number": 19, "onset_of_direct_absorption_at_1_per_μm_eV": 4.01, "onset_above_band_gap_eV": 0.49, "onset_of_direct_absorption_at_10_per_μm_eV": 4.52, "direct_absorption_at_589_nm_per_μm": 0, "efficiency_of_an_ideal_solar_cell_0.5_μm_thick_by_direct_absorption_percent": 0.1}, "structure": {"origin_choice": 2, "cell": {"a": 4.358, "c": 8.685}, "sites": [["Ca", "2a", 0.75, 0.25, 0], ["Ca", "2c", 0.25, 0.25, 0.3396], ["O", "2c", 0.25, 0.25, 0.0841], ["Se", "2c", 0.25, 0.25, 0.684]], "relaxed_in": "r²SCAN", "starting_structure": "a calculated one from the Alexandria database"}, "ground_state": {"method": "r²SCAN", "program": "dft", "energy_above_hull_meV_per_atom": 74, "magnetic_order": "none"}, "notes_on_the_results": {"notes": ["Every transition is moved up by 0.59 eV, which makes the least direct gap 3.52 eV, as in HSE06. That is also its band gap.", "The transition across r²SCAN's least direct gap, at Γ, is forbidden or nearly so: its Kane energy 2|p|²/m is under 0.01 eV. The first transition at that point whose mean Kane energy is 1 eV or more lies 0.49 eV higher.", "Direct absorption that is under 1 per μm, but can still matter in a thick piece, begins at the least direct gap of 3.52 eV.", "Some polarisation reaches 1 per μm at 4.00 eV, and at 4.33 eV all of them do, a spread of 0.33 eV. By axis, it is first reached at 4.00 eV across c and 4.33 eV along c.", "Up to 11 eV, the mean ε₂, smoothed by 0.1 eV, has peaks of 7.5 at 6.2 eV, 7.6 at 7.0 eV and 5.6 at 7.6 eV.", "Spin–orbit coupling, which is left out, narrows the band gap by 0.07 eV, and may move the onsets by as much."]}, "run_times": {"this_property": ["HSE06 single point with band energies (8 atoms, 64 k-points, bands at 1 k-point): 11 s on 16 vCPUs (AMD EPYC).", "r²SCAN single point with independent-particle optics (8 atoms, 100 k-points, 50-point k-mesh for the optics, 95 bands, k·p interpolation between the k-points): 40 s on 4 vCPUs (AMD EPYC).", "r²SCAN single point with independent-particle optics (8 atoms, 100 k-points, 1 k-point for the optics, 36 empty bands): 9 s on 4 vCPUs (AMD EPYC).", "Together these used 6.2 vCPU-minutes."]}}